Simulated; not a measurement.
{"formula": "Co2V3W(PO4)6", "space_group": "P1", "property": "band gap", "method": {"name": "HSE06, without phonons or spin–orbit coupling", "program": "dft", "known_error": "In our tests on 44 magnetic insulators of 3d metals, HSE06 missed the measured gap, mostly an edge of absorption, by 0.7 eV on average, and was usually too wide."}, "notes": ["The least direct gap is taken within one spin.", "Spin–orbit coupling, which is left out, may change this gap.", "An atomic sphere holds only a third to three quarters of a 4d or 5d ion's spin.", "Coordinates of k are in the reciprocal axes of the conventional cell.", "The remaining notes are on the crystal's structure and ground state.", "The gap in r²SCAN+U may be too narrow, but a U on Mo or W can also open a gap in a crystal that is really a metal.", "The magnetic orders were compared without spin–orbit coupling, which is strong on W, and can change which is lowest.", "r²SCAN+U can choose the wrong magnetic order, or give one to a crystal that really has none.", "With a U, an order of the d orbitals can distort a crystal far more than it really does."], "caution": "Some of these results are doubtful; see the notes after them.", "structure": {"cell": {"a": 8.423, "b": 8.502, "c": 8.523, "alpha": 60.55, "beta": 61.02, "gamma": 61}, "sites": [["Co", "1a", 0, 0, 0], ["Co", "1a", 0.4985, 0.5002, 0.4971], ["V", "1a", 0.1411, 0.1407, 0.1368], ["V", "1a", 0.3537, 0.359, 0.3565], ["V", "1a", 0.6406, 0.6386, 0.6378], ["W", "1a", 0.8532, 0.8562, 0.8533], ["P", "1a", 0.0434, 0.4521, 0.7448], ["P", "1a", 0.2515, 0.9564, 0.5345], ["P", "1a", 0.4482, 0.7448, 0.0422], ["P", "1a", 0.5366, 0.2522, 0.9538], ["P", "1a", 0.7443, 0.0448, 0.4484], ["P", "1a", 0.9532, 0.5371, 0.2493], ["O", "1a", 0.0533, 0.2588, 0.9077], ["O", "1a", 0.0858, 0.9337, 0.7355], ["O", "1a", 0.1099, 0.5082, 0.3096], ["O", "1a", 0.1811, 0.996, 0.3826], ["O", "1a", 0.2402, 0.4455, 0.5907], ["O", "1a", 0.2537, 0.9053, 0.0557], ["O", "1a", 0.3061, 0.1148, 0.5076], ["O", "1a", 0.3867, 0.1781, 0.99], ["O", "1a", 0.4078, 0.7592, 0.5563], ["O", "1a", 0.4426, 0.5883, 0.2385], ["O", "1a", 0.4997, 0.6782, 0.8862], ["O", "1a", 0.5057, 0.3054, 0.1122], ["O", "1a", 0.556, 0.4094, 0.7559], ["O", "1a", 0.5872, 0.2396, 0.4417], ["O", "1a", 0.6089, 0.8188, 0.9993], ["O", "1a", 0.6787, 0.8866, 0.4966], ["O", "1a", 0.7401, 0.0879, 0.9309], ["O", "1a", 0.7541, 0.5588, 0.4031], ["O", "1a", 0.8165, 0.0006, 0.6092], ["O", "1a", 0.8878, 0.4991, 0.6745], ["O", "1a", 0.907, 0.0582, 0.2566], ["O", "1a", 0.9348, 0.74, 0.0834], ["O", "1a", 0.9954, 0.3876, 0.177], ["O", "1a", 0.9965, 0.6125, 0.8167]], "relaxed_in": "r²SCAN+U (U = 2.3 eV on Co, 1 eV on V and 3 eV on W)", "starting_structure": "a calculated one from the Materials Project"}, "values": {"band_gap_eV": 2.14, "gap_type": "indirect, but nearly direct", "valence_top_at": "zone-boundary point k = (0, 0, 0.5)", "conduction_bottom_at": "Γ", "least_direct_gap_eV": 2.16, "least_direct_gap_at": "zone-boundary point k = (0, 0, 0.5)", "band_gap_with_spin_orbit_eV": null, "sizes_of_the_largest_moments_within_atomic_spheres_μB": {"Co": 2.69, "V": 1.53, "W": 0.43}}, "ground_state": {"method": "r²SCAN+U", "program": "dft", "energy_above_hull_meV_per_atom": 28, "band_gap_eV": 1.31, "band_gap_with_spin_orbit_eV": 1.16, "magnetic_order": "ferrimagnetic", "kind_of_order_is_decided_in_this_method": false}, "notes_on_the_results": {"notes": ["Both edges belong to the minority spin.", "HSE06's result is from a start with the d or f orbitals filled another way.", "From the usual start a spin shrank or turned over, and the run ended 1 meV per atom higher, with no atom moved.", "HSE06 can hold up moments and open a false gap in a compound of a 4d or 5d metal that is really a metal, as many ruthenates and molybdates are.", "HSE06 with spin–orbit coupling isn't set up here for magnets. The change that the coupling makes in r²SCAN+U would leave a gap of 2.00 eV, but what it does to this partly filled shell there needn't hold in HSE06.", "The remaining notes are on the crystal's structure and ground state.", "The crystal's relaxation began in space group R3 with 36 atoms in the primitive cell, and didn't keep that symmetry.", "The magnetic order is undecided, since the lowest states are too close to rank with confidence.", "The ground state's band edges weren't searched for again with spin–orbit coupling, so its gap with that may be too wide."]}, "run_times": {"this_property": ["HSE06 single point with band energies, 2 runs (36 atoms, 3×3×3 k-mesh, bands at 8 k-points, spin-polarised): 3.8 to 4.8 min each on 32 vCPUs.", "PBEsol+U single point, 2 runs (36 atoms, 8 k-points, spin-polarised): 54 s to 1.9 min each on 4 vCPUs (Intel Xeon).", "PBEsol+U search for the lowest filling of the orbitals (36 atoms, 8 k-points, spin-polarised, light settings): 15 min on 4 vCPUs (Intel Xeon).", "Together these used 5.7 vCPU-hours."]}}